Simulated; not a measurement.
{"property": "migration barrier of a dopant or an impurity", "host": "Ta", "host_structure": "bcc", "guest": "N", "defect": "interstitial N", "definition": "The highest point of the lowest path that was found on which the guest can travel without end in at least one direction, counted from the defect's lowest form (a form is a relaxed local minimum). As for diffusion in equilibrium, the path needn't pass through that form, though a guest that starts there has to get out of it first. The guest may take a host atom's site while that atom stays beside it (within 3.3 Å for the lowest form, unless the path has a lower one, and about 4.7 Å on the way). It leaves out the energy to form the defect, and any trapping at others.", "method": "Plane-wave PAW DFT in our DFT code, on the host's r²SCAN lattice, with the supercell fixed and all atoms free. Forms were relaxed from many starts and joined by climbing-image elastic bands, in r²SCAN at 420 eV, in 128 sites with 2×2×2 k-points. In all it took 10 relaxations and 7 bands in r²SCAN. r²SCAN's barrier is from single points on the deciding structures, at 520 eV with 4×4×4 k-points. It has no spin polarisation. There is no zero-point, thermal, spin–orbit or added dispersion term.", "known_errors": "r²SCAN missed 13 measured barriers of H, C, N and O in elemental metals by 0.18 eV on average (at worst 0.60 too high). No compound was checked. The search can miss a lower form or path. A second one, with other random starts and twice the effort, moved 3 of 97 barriers by over 0.1 eV. VASP, on the same structures, came within 0.02 eV of 18 r²SCAN barriers of closed-shell defects in hosts with a gap, on average, and 0.11 at worst.", "migration_barrier_eV": {"r2SCAN": 1.56}, "r2SCAN_barrier_is_for_travel": "in all three dimensions", "directions": {"about": "These are r²SCAN's as relaxed, and those by extent count from form A. Directions and planes are in the conventional cell, and stand for their equivalents, which together may span more dimensions than one path does. All but the lowest had a lighter search, and so are upper bounds.", "r2SCAN_barriers_by_extent_of_travel_eV": {"in all three dimensions": 1.54}}, "path": {"about": "Structures and energies here are r²SCAN's as relaxed, before the final single points, and energies count from form A. A letter stands for all of a form's copies by symmetry, and a hop may be taken either way. Up to five of the lowest forms are listed, with those on the path. Other atoms than those named may lie well off their sites.", "forms": {"A": {"r2SCAN_energy_eV": 0.0, "is": "N between the sites. Nearest to the guest are 2 Ta at 2.02 Å and 4 Ta at 2.23 Å."}}, "hops": [{"hop": 1, "between": ["A", "A"], "largest_moves": "N by 1.6 Å", "r2SCAN_energies_along_it_eV": [0.0, 0.74, 1.54, 1.18, 0.32, 0.0], "is_the_highest": true}], "a_sequence_of_hops_that_repeats": [1], "at_the_highest_saddle": "Nearest to the guest are 4 Ta at 2.01 Å."}, "r2SCAN_as_relaxed_by_sites_in_the_supercell_eV": {"128": 1.54}, "structures": {"about": "The cells are the host's r²SCAN ones. The atoms are those within 4.5 Å of the guest, in Å from it, as r²SCAN relaxed them. The saddle needn't lie beside the lowest form.", "space_group": "Im-3m (229)", "conventional_cell_ang": [[3.305, 0.0, 0.0], [0.0, 3.305, 0.0], [0.0, 0.0, 3.305]], "supercell_ang": [[0.0, 13.219, 0.0], [13.219, 0.0, 0.0], [0.0, 0.0, -13.219]], "lowest_form": ["N 0.00 0.00 0.00", "Ta 0.00 -2.02 0.00", "Ta 0.00 2.02 0.00", "Ta -1.58 0.00 -1.58", "Ta 1.58 0.00 -1.58", "Ta 1.58 0.00 1.58", "Ta -1.58 0.00 1.58", "Ta 3.31 1.67 0.00", "Ta 0.00 -1.67 -3.31", "Ta 0.00 1.67 -3.31", "Ta 3.31 -1.67 0.00", "Ta -3.31 1.67 0.00", "Ta -3.31 -1.67 0.00", "Ta 0.00 1.67 3.31", "Ta 0.00 -1.67 3.31", "Ta 1.70 3.37 -1.70", "Ta 1.70 -3.37 -1.70", "Ta -1.70 3.37 -1.70", "Ta -1.70 -3.37 -1.70", "Ta 1.70 3.37 1.70", "Ta -1.70 3.37 1.70", "Ta 1.70 -3.37 1.70", "Ta -1.70 -3.37 1.70"], "highest_saddle": ["N 0.00 0.00 0.00", "Ta 0.00 -1.82 0.87", "Ta -1.82 0.00 -0.87", "Ta 0.00 1.82 0.87", "Ta 1.82 0.00 -0.87", "Ta -1.70 0.00 2.52", "Ta 0.00 -1.70 -2.52", "Ta 0.00 1.71 -2.52", "Ta 1.71 0.00 2.52", "Ta -3.33 -1.67 0.84", "Ta -3.33 1.67 0.84", "Ta -1.67 -3.33 -0.84", "Ta 1.67 -3.33 -0.84", "Ta -1.67 3.33 -0.84", "Ta 1.67 3.33 -0.84", "Ta 3.33 1.67 0.84", "Ta 3.33 -1.67 0.84", "Ta 0.00 -1.66 4.11", "Ta 0.00 1.66 4.11", "Ta -1.66 0.00 -4.12", "Ta 1.66 0.00 -4.12"]}, "warnings_in_any_run_including_those_set_aside": {"cutoff_below_recommended": "The cutoff of 420 eV is below the recommended 500 eV."}, "run_times": ["a stretch of the search, which is many r²SCAN relaxations and elastic bands, in our DFT code (129 atoms): 5,595 s on 32 vCPUs (AMD EPYC).", "r²SCAN single point, at the higher cutoff and on the finer mesh, in our DFT code, 2 runs (129 atoms): 475 to 488 s each on 16 vCPUs (AMD EPYC)."]}